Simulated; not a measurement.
{"formula": "BaCu2Al3", "space_group": "Cmcm", "property": "plasma frequency and Fermi velocity", "method": {"name": "r²SCAN", "program": "The DFT code and BoltzTraP2 26.3.1", "known_error": "In our tests on 28 metals, its plasma frequencies missed the measured ones by 13% in the median and were mostly too high, most of all in the magnets Fe and FeSn, at 1.7 and 2.6 times the measured."}, "notes": ["BoltzTraP2 interpolated the bands from 392 irreducible k-points. The sums over the Fermi surface are at 300 K, without spin–orbit coupling. The plasma frequency is Drude's, unscreened. All electrons are taken to have one mean free path λ, which isn't calculated. Correlations that make electrons heavier are left out."], "structure": {"cell": {"a": 10.898, "b": 8.097, "c": 5.183}, "sites": [["Ba", "4c", 0, 0.1479, 0.25], ["Cu", "8e", 0.3027, 0, 0], ["Al", "4c", 0, 0.5739, 0.25], ["Al", "8g", 0.202, 0.7709, 0.25]], "relaxed_in": "r²SCAN", "starting_structure": "a calculated one from the Open Quantum Materials Database"}, "values": {"plasma_frequency_eV": 2.98, "rms_fermi_velocity_1e5_m_per_s": 5.62, "resistivity_times_mean_free_path_1e-16_ohm_m2": 32.4, "lowest_plasma_frequency_eV": 1.89, "highest_plasma_frequency_eV": 3.56, "resistivity_times_mean_free_path_along_best_axis_1e-16_ohm_m2": 23.6, "resistivity_times_mean_free_path_along_worst_axis_1e-16_ohm_m2": 70.9}, "ground_state": {"method": "r²SCAN", "program": "dft", "energy_above_hull_meV_per_atom": 0, "magnetic_order": "none"}, "notes_on_the_results": {"notes": ["The plasma frequency is 3.56 eV along b, 3.22 along c and 1.89 along a, with a root mean square of 2.98. On their own k-mesh, these sums have 0.20 states per eV and atom at the Fermi level.", "The resistivity times λ is 23.6 × 10⁻¹⁶ Ω m² along b, 27.7 along c and 70.9 along a, with a harmonic mean of 32.4."]}, "run_times": {"this_property": ["r²SCAN single point with band energies, 5 runs (12 atoms, 192 k-points): from 7 s (bands at 64 k-points) to 28 s (bands at 320 k-points) on 16 vCPUs (AMD EPYC), summing to 88 s.", "BoltzTraP2, band interpolation and Boltzmann transport, 3 runs (12 atoms): from 3 s (4 bands, 64 irreducible k-points) to 4 s (5 bands, 392 irreducible k-points) on 4 vCPUs (AMD EPYC), summing to 11 s.", "Together these used 24 vCPU-minutes."]}}